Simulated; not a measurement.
{"formula": "La2FePdN", "space_group": "P4/mmm", "property": "magnetic ground state among collinear orders", "method": {"name": "r²SCAN", "program": "dft", "known_error": "On metals of V to Ni other than oxides and halides in our tests, it told rightly whether a magnet has a net moment or is an antiferromagnet in 82 of 96, made strong magnets' net moments 14% too large on average, and gave moments to 13 of 22 that have no magnetic order. Its competing phases and elements may have used any of our builds. Put on one zero, their energies agreed within 0.13 meV per atom in nine of ten, but about one magnetic run in fifty ended in another state."}, "notes": ["The moments are spins alone, and a site's is that within a sphere whose radius is about 0.4 of its atom's shortest bond.", "Plain r²SCAN's moments in the antiferromagnetic metals that we tested were about right where the measured ones are large, but 1 to 2 μB too high where those are about 2 μB or less. Plain r²SCAN also gives moments, small or large, to many metals that have no magnetic order.", "r²SCAN puts the magnetic metals Cr, Fe and Co too low in energy beside many of their compounds, so this crystal's energy above the hull may be too high."], "caution": "Some of these results are doubtful; see the notes after them.", "values": {"magnetic_order": "antiferromagnetic", "kind_of_order_is_decided_in_this_method": true, "net_moment_μB_per_formula_unit": 0.0, "site_moments_μB": {"Fe": [2.15, -2.15]}, "list_of_orders": [{"order": "the ground state's order (spins opposed in all of the Fe–Fe pairs at 3.74 Å, none at 5.23 Å and none at 7.40 Å)", "energy_meV_per_magnetic_atom": -226}, {"order": "spins opposed in all of the Fe–Fe pairs at 3.74 Å, 1/4 at 5.23 Å and half at 7.40 Å", "energy_meV_per_magnetic_atom": -195}, {"order": "spins opposed in all of the Fe–Fe pairs at 3.74 Å, all at 5.23 Å and none at 7.40 Å", "energy_meV_per_magnetic_atom": -195}, {"order": "spins opposed in all of the Fe–Fe pairs at 3.74 Å, half at 5.23 Å and half at 7.40 Å", "energy_meV_per_magnetic_atom": -193}, {"order": "parallel spins", "energy_meV_per_magnetic_atom": 0}]}, "structure": {"cell": {"a": 5.258, "c": 3.667}, "sites": [["La", "2e", 0, 0.5, 0.5], ["Fe", "1a", 0, 0, 0], ["Pd", "1c", 0.5, 0.5, 0], ["N", "1b", 0, 0, 0.5]], "relaxed_in": "r²SCAN", "starting_structure": "a calculated one from the Alexandria database"}, "ground_state": {"method": "r²SCAN", "program": "dft", "energy_above_hull_meV_per_atom": 101}, "notes_on_the_results": {"notes": ["By their coarse meshes of k-points, the list's energies can be several meV off.", "Spins are opposed in all of the Fe–Fe pairs at 3.67 Å and in none at 5.26 Å. The spins form alternating (001) layers, 3.7 Å apart. The pairs that N bridges at over 140° are Fe–N–Fe at 3.67 Å (180°), all opposed.", "This is the lowest state found from 15 collinear starts. The list's distances and energies, per Fe, are from rougher runs with fewer k-points, on the structure relaxed from parallel spins. With the two compared states relaxed and with the full k-points, this state lies 252 meV per Fe below parallel spins. The list leaves out further states, from −189 up."]}}